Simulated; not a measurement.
{"formula": "SnB4S7", "space_group": "Pmn2_1", "property": "lattice thermal conductivity", "of": {"temperature_K": 300}, "method": {"name": "the phonons' Boltzmann equation with three-phonon, four-phonon and isotope scattering, and wave-like tunnelling between branches, on forces from r²SCAN", "program": "The DFT code, phono3py 4.13 and FourPhonon 1.3, with our own scripts for the force constants", "known_error": "Our test against measurement left out runs that failed such a check."}, "notes": ["The crystal is taken as perfectly ordered, and any mixing of its elements on one kind of site, as in a solid solution, would usually lower the conductivity, and greatly if their masses differ widely.", "An element's sites are numbered in the order in which the structure lists them.", "Wavevectors q are in the reciprocal axes of the conventional cell.", "The values leave out spin–orbit coupling.", "The remaining notes are on the crystal's structure and ground state.", "The gap in r²SCAN is typically 20 to 30% too narrow, by our tests."], "caution": "Some of these results are doubtful; see the notes after them.", "values": {"conductivity_W_per_m_K": null}, "structure": {"cell": {"a": 13.354, "b": 5.501, "c": 5.324}, "sites": [["Sn", "2a", 0, 0.1231, 0], ["B", "4b", 0.1255, 0.6624, 0.2742], ["B", "4b", 0.2485, 0.1706, 0.2949], ["S", "2a", 0, 0.8109, 0.3895], ["S", "4b", 0.1277, 0.3321, 0.3823], ["S", "4b", 0.128, 0.7092, 0.9178], ["S", "4b", 0.2388, 0.8371, 0.4182]], "relaxed_in": "r²SCAN", "starting_structure": "a calculated one from the Alexandria database"}, "ground_state": {"method": "r²SCAN", "program": "dft", "energy_above_hull_meV_per_atom": 16, "magnetic_order": "none"}, "notes_on_the_results": {"notes": ["The conductivity isn't settled, since the mesh of phonons is too coarse for it.", "The solution itself came to 4.56 W/(m K), as a mean over directions. That and the figures below may be far off, and count as no values. The force constants were fitted to the forces in 70 randomly displaced supercells, with Born charges found by perturbation theory with r²SCAN.", "By direction, the solution came to 3.22 W/(m K) along a, 5.32 along b and 5.14 along c.", "The heat capacity is 1.88 MJ/(m³ K). In displacements as large as classical thermal motion's, the cubic forces are 13% of the harmonic ones. The strongest bonds set that figure, which says little of a loosely held atom. Over all the modes, most of which carry little heat, the phonons' widths are on average 1.2% of their frequencies. Four-phonon collisions make 9% of the scattering of those that carry the heat.", "Half of the heat is carried by phonons below 49 cm⁻¹, and nine tenths below 314, in a spectrum that reaches 771 and whose widest gap runs from 454 to 540. Half is carried by free paths of over 56 nm, in modes that hold 0.43% of the heat capacity. Half is carried by phonons that are faster than 2.9 km/s, and half by those that live longer than 19 ps. These medians follow whichever modes still carry the heat, so more scattering can raise them.", "By frequency, in steps of 50 cm⁻¹ from zero, the shares of the heat are 50, 12, 10, 6, 4, 4 and 8%, with 4% above 350. By branch, counted from the lowest at each wavevector, the first 6 carry 21, 18, 16, 2, 4 and 1%, and the other 66 together 38%.", "These are the 8 modes with the largest shares of the heat on this mesh of 243 wavevectors, each with its number of equivalent wavevectors, its frequency, speed and lifetime, and their joint share: branch 3 at q = (1/3, 0, 0), ×2, 47 cm⁻¹, 5.0 km/s, 51 ps, 6.0%; branch 3 at q = (0, 1/9, 0), ×2, 44 cm⁻¹, 5.8 km/s, 44 ps, 4.9%; branch 2 at q = (0, 0, 1/9), ×2, 27 cm⁻¹, 3.6 km/s, 96 ps, 4.4%; branch 1 at q = (0, 1/9, 0), ×2, 23 cm⁻¹, 3.2 km/s, 120 ps, 4.1%; branch 1 at q = (0, 1/9, 1/9), ×4, 38 cm⁻¹, 3.5 km/s, 54 ps, 3.9%; branch 2 at q = (0, 1/9, 0), ×2, 28 cm⁻¹, 3.9 km/s, 76 ps, 3.8%; branch 1 at q = (1/3, 0, 0), ×2, 32 cm⁻¹, 3.4 km/s, 56 ps, 3.0%; branch 3 at q = (0, 0, 1/9), ×2, 43 cm⁻¹, 5.0 km/s, 32 ps, 2.8%. The modes nearest Γ also stand for the longer waves that the mesh misses, so their shares, and those of the lowest frequencies, depend on the mesh.", "It would be 11% higher without four-phonon scattering, 3% higher with one isotope of each element, and 1% lower by relaxation times, which treat every collision as resisting the flow. Tunnelling between modes gives 6% of it, or 0.27 W/(m K), which is left out of the shares of the heat above. Our own correction for the longest sound waves, which phono3py's mesh samples poorly, gives 18% of the conductivity. In grains of 100 nm, whose walls scatter every phonon, it is 2.84 W/(m K), or 62% as much. That includes 0.27 W/(m K) of tunnelling, which was calculated again with the walls' scattering added to the modes' widths. Of the heat in those grains, tunnelling aside, half is carried below 133 cm⁻¹ and nine tenths below 333, and the lowest three branches carry 30%. With tunnelling, the conductivity within such a grain is 1.66 W/(m K) along a, 3.34 along b and 3.52 along c. Tunnelling isn't calculated again for the mean values without four-phonon scattering and with one isotope of each element, but is held at 0.27 W/(m K).", "By the fitted force constants, the lowest optical mode at Γ is 59 cm⁻¹, with 86% of its kinetic energy on Sn and 11% on S; and the lowest mode of the waves that double the cell, at q = (1/2, 0, 0), is 43 cm⁻¹, with 62% of its kinetic energy on Sn and 33% on S (10% on S2). A mode can be low because its atoms are heavy, so these shares needn't show which atom is held most loosely.", "A separate calculation of its harmonic spectrum, by frozen waves, found no imaginary mode at its own wavevectors."]}, "run_times": {"this_property": ["Drawing of randomly displaced supercells: 2 s on 4 vCPUs (AMD EPYC).", "r²SCAN single point, 74 runs: from 7 s (96 atoms, 6 k-points) to 55 s (120 atoms, 20 k-points) on 16 vCPUs (AMD EPYC), summing to 22 min.", "r²SCAN DFPT permittivity and Born charges with their ground state (24 atoms, 36 k-points, further k-points of its own for the field's response): 24 s on 16 vCPUs (AMD EPYC).", "phono3py and FourPhonon, phonon Boltzmann transport with three-phonon scattering and randomly sampled four-phonon processes, after a fit of force constants to given forces (24 atoms, 243 three-phonon q-points): 8.9 min on 16 vCPUs (AMD EPYC).", "Together these used 8.2 vCPU-hours."]}}